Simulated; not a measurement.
{"formula": "MgAl2B28", "space_group": "P1", "property": "relaxed structure and formation energy", "method": {"name": "r²SCAN", "program": "dft", "known_error": "On alloys and other crystals with few anions or none in our tests, it missed measured formation enthalpies by 0.05 eV per atom and volumes by 1.5% on average. Its competing phases and elements may have used one too. Put on one zero, their energies agreed within 0.13 meV per atom in nine of ten, but about one magnetic run in fifty ended in another state."}, "notes": ["A learned potential took the relaxation's first steps, and DFT finished it. No distortion of lower symmetry was looked for, except any that an order of spins or orbitals brings, so the crystal may be unstable against one.", "The hull is built from a list of measured and predicted phases of these elements, in the same method. Most of those were relaxed by a learned potential and then loosely by DFT, which in a few left the potential's cell as it was.", "A label such as Mg1 counts that element's sites, in the structure's order.", "The formation energy is relative to hcp Mg, fcc Al and α-rhombohedral B.", "The relaxed crystal is itself among the listed phases, one from the Materials Project."], "caution": "Some of these results are doubtful; see the notes after them.", "structure": {"cell": {"a": 7.159, "b": 7.16, "c": 10.931, "alpha": 101.39, "beta": 102.52, "gamma": 111.38}, "sites": [["Mg", "1a", -0.0048, -0.0004, -0.0035], ["Mg", "1a", 0.4899, 0.2032, 0.2805], ["Al", "1a", 0.0111, 0.6215, 0.3887], ["Al", "1a", 0.2978, 0.6463, 0.6563], ["Al", "1a", 0.7198, 0.5914, 0.125], ["Al", "1a", 0.9558, 0.2638, 0.6966], ["B", "1a", 0.0377, 0.5257, 0.1832], ["B", "1a", 0.0406, 0.3854, 0.0303], ["B", "1a", 0.041, 0.6471, 0.0556], ["B", "1a", 0.115, 0.9751, 0.3083], ["B", "1a", 0.1177, 0.2132, 0.2801], ["B", "1a", 0.123, 0.9885, 0.4757], ["B", "1a", 0.1291, 0.3705, 0.4334], ["B", "1a", 0.1327, 0.2359, 0.5525], ["B", "1a", 0.1949, 0.575, 0.8151], ["B", "1a", 0.1987, 0.807, 0.2247], ["B", "1a", 0.2, 0.3859, 0.1881], ["B", "1a", 0.207, 0.8427, 0.5659], ["B", "1a", 0.2108, 0.5757, 0.9749], ["B", "1a", 0.2277, 0.011, 0.8429], ["B", "1a", 0.2755, 0.214, 0.437], ["B", "1a", 0.2922, 0.382, 0.7179], ["B", "1a", 0.2938, 0.6489, 0.3065], ["B", "1a", 0.3032, 0.8366, 0.0924], ["B", "1a", 0.3069, 0.4189, 0.0554], ["B", "1a", 0.3073, 0.6424, 0.4668], ["B", "1a", 0.3692, 0.851, 0.8514], ["B", "1a", 0.3713, 0.9903, 0.727], ["B", "1a", 0.3823, 0.2391, 0.8052], ["B", "1a", 0.3845, 0.0118, 0.0018], ["B", "1a", 0.3902, 0.2514, 0.9717], ["B", "1a", 0.4594, 0.5778, 0.2244], ["B", "1a", 0.4628, 0.8367, 0.25], ["B", "1a", 0.4661, 0.7002, 0.094], ["B", "1a", 0.5331, 0.5186, 0.6842], ["B", "1a", 0.5377, 0.3847, 0.5287], ["B", "1a", 0.5432, 0.646, 0.5548], ["B", "1a", 0.6092, 0.9683, 0.8084], ["B", "1a", 0.6191, 0.9813, 0.9754], ["B", "1a", 0.6215, 0.2082, 0.7807], ["B", "1a", 0.6293, 0.2329, 0.0526], ["B", "1a", 0.632, 0.3712, 0.9298], ["B", "1a", 0.6926, 0.8011, 0.7245], ["B", "1a", 0.695, 0.3836, 0.6862], ["B", "1a", 0.6978, 0.5815, 0.3142], ["B", "1a", 0.7044, 0.8361, 0.0621], ["B", "1a", 0.7116, 0.579, 0.4753], ["B", "1a", 0.7253, 0.0088, 0.3413], ["B", "1a", 0.7751, 0.2102, 0.9387], ["B", "1a", 0.7873, 0.643, 0.8057], ["B", "1a", 0.7961, 0.3825, 0.2155], ["B", "1a", 0.8018, 0.4165, 0.5556], ["B", "1a", 0.802, 0.6417, 0.9642], ["B", "1a", 0.806, 0.8415, 0.5966], ["B", "1a", 0.8716, 0.8542, 0.3462], ["B", "1a", 0.8725, 0.9852, 0.2238], ["B", "1a", 0.881, 0.2345, 0.3044], ["B", "1a", 0.8837, 0.0099, 0.4992], ["B", "1a", 0.8867, 0.2468, 0.4712], ["B", "1a", 0.958, 0.5808, 0.7249], ["B", "1a", 0.9616, 0.8387, 0.751], ["B", "1a", 0.9668, 0.6983, 0.5973]], "relaxed_in": "r²SCAN", "before_relaxation": {"source": "a calculated one from the Materials Project", "space_group": "P1", "cell": {"a": 7.157, "b": 7.16, "c": 10.931, "alpha": 101.4, "beta": 102.5, "gamma": 111.37}, "sites": [["Mg", "1a", 0, 0, 0], ["Mg", "1a", 0.495, 0.2047, 0.2851], ["Al", "1a", 0.0113, 0.622, 0.3883], ["Al", "1a", 0.2964, 0.6452, 0.6559], ["Al", "1a", 0.7181, 0.5899, 0.1245], ["Al", "1a", 0.9552, 0.2633, 0.6971], ["B", "1a", 0.0377, 0.5258, 0.1832], ["B", "1a", 0.0407, 0.3853, 0.0304], ["B", "1a", 0.0409, 0.6472, 0.0557], ["B", "1a", 0.115, 0.9752, 0.3084], ["B", "1a", 0.1178, 0.2134, 0.2801], ["B", "1a", 0.1229, 0.9885, 0.4759], ["B", "1a", 0.1289, 0.3708, 0.4336], ["B", "1a", 0.1325, 0.236, 0.5528], ["B", "1a", 0.195, 0.5746, 0.8152], ["B", "1a", 0.1988, 0.8071, 0.2248], ["B", "1a", 0.2001, 0.3859, 0.1882], ["B", "1a", 0.2072, 0.8425, 0.5658], ["B", "1a", 0.2108, 0.5757, 0.9749], ["B", "1a", 0.2277, 0.0107, 0.8428], ["B", "1a", 0.2752, 0.2141, 0.4372], ["B", "1a", 0.2919, 0.3819, 0.7181], ["B", "1a", 0.2939, 0.6489, 0.3066], ["B", "1a", 0.3033, 0.8368, 0.0925], ["B", "1a", 0.3071, 0.419, 0.0555], ["B", "1a", 0.3073, 0.6428, 0.4669], ["B", "1a", 0.3694, 0.8506, 0.8513], ["B", "1a", 0.3713, 0.9898, 0.7269], ["B", "1a", 0.3823, 0.2387, 0.8051], ["B", "1a", 0.3847, 0.0116, 0.0017], ["B", "1a", 0.3905, 0.2512, 0.9717], ["B", "1a", 0.4595, 0.5779, 0.2244], ["B", "1a", 0.4629, 0.8367, 0.25], ["B", "1a", 0.4663, 0.7004, 0.0939], ["B", "1a", 0.5328, 0.5187, 0.6845], ["B", "1a", 0.5375, 0.3849, 0.5289], ["B", "1a", 0.5429, 0.6461, 0.555], ["B", "1a", 0.6094, 0.968, 0.8083], ["B", "1a", 0.6195, 0.9811, 0.9754], ["B", "1a", 0.6218, 0.2079, 0.7806], ["B", "1a", 0.6295, 0.2327, 0.0526], ["B", "1a", 0.6323, 0.3711, 0.9297], ["B", "1a", 0.6925, 0.801, 0.7246], ["B", "1a", 0.6949, 0.3836, 0.6863], ["B", "1a", 0.6979, 0.5814, 0.3141], ["B", "1a", 0.7046, 0.8357, 0.062], ["B", "1a", 0.7115, 0.5791, 0.4754], ["B", "1a", 0.7254, 0.0085, 0.3413], ["B", "1a", 0.7755, 0.21, 0.9386], ["B", "1a", 0.7874, 0.6432, 0.8058], ["B", "1a", 0.796, 0.3825, 0.2155], ["B", "1a", 0.8016, 0.4164, 0.5556], ["B", "1a", 0.8019, 0.6418, 0.9643], ["B", "1a", 0.8059, 0.8416, 0.5967], ["B", "1a", 0.8716, 0.854, 0.3462], ["B", "1a", 0.8725, 0.985, 0.2237], ["B", "1a", 0.8811, 0.2345, 0.3044], ["B", "1a", 0.8835, 0.0099, 0.4994], ["B", "1a", 0.8864, 0.2467, 0.4713], ["B", "1a", 0.9581, 0.5807, 0.7249], ["B", "1a", 0.9616, 0.8387, 0.7512], ["B", "1a", 0.9669, 0.6982, 0.5973]]}}, "values": {"formation_energy_eV_per_atom": -0.112, "energy_above_hull_meV_per_atom": 0, "cohesive_energy_eV_per_atom": 5.99, "band_gap_eV": 0.95, "gap_is_direct": false, "least_direct_gap_eV": 1.13, "density_g_per_cm3": 2.61, "volume_Å3_per_atom": 7.83, "magnetic_order": "none", "dimensions_of_bonding": 3, "is_polar": true, "nearest_neighbours_Å": {"B–B": 1.72, "Al–B": 2.03, "Mg–B": 2.33}, "neighbours": {"Mg1 and Mg2": "18 B at 2.33 to 3.02 Å [2 more B at 3.39 to 3.43 Å]", "Al1": "12 B at 2.04 to 2.48 Å [2 more B at 2.73 to 2.74 Å]", "Al2 and Al3": "14 B at 2.03 to 2.62 Å [more B from 3.03 Å]", "Al4": "10 B (8 at 2.17 to 2.37 and 2 at 2.67 to 2.70 Å) [2 more B at 3.08 to 3.11 Å]", "B1, B7, B49 and B56": "6 B at 1.77 to 1.83 Å and 2 Al at 2.29 to 2.53 Å", "B2, B4, B10, B14, B15, B27, B30, B33, B42, B43, B44 and B55": "6 B at 1.72 to 1.85 Å and 1 Mg at 2.51 to 2.70 Å", "B3, B19, B25, B26, B41, B50 and B51": "6 B at 1.72 to 1.86 Å, 1 Al at 2.33 to 2.61 Å and 1 Mg at 2.68 to 2.94 Å", "B5, B11, B18 and B24": "6 B at 1.76 to 1.85 Å and 2 Mg at 2.65 to 2.95 Å", "B6, B17, B21, B22, B28, B29, B31, B36, B38, B46, B52 and B53": "6 B at 1.74 to 1.85 Å and 1 Al at 2.17 to 2.37 Å", "B8 and B54": "6 B at 1.77 to 1.83 Å and 2 Al (1 at 2.22 to 2.25 and 1 at 2.61 to 2.62 Å)", "B9 and B16": "4 B at 1.72 to 1.99 Å and 2 Al at 2.11 to 2.18 Å", "B12 and B20": "4 B (3 at 1.74 to 1.81 and 1 at 2.05 Å) and 2 Al at 2.04 to 2.08 Å", "B13 and B23": "6 B at 1.72 to 1.87 Å", "B32, B34, B37 and B48": "6 B at 1.72 to 1.87 Å and 1 Al at 2.49 to 2.70 Å", "B35": "6 B at 1.76 to 1.82 Å, 1 Al at 2.32 Å and 1 Mg at 2.89 Å", "B39 and B45": "4 B (3 at 1.75 to 1.81 and 1 at 2.04 Å), 2 Al at 2.10 to 2.12 Å and 1 Mg at 2.44 to 2.47 Å", "B40 and B47": "4 B (3 at 1.72 to 1.78 and 1 at 2.00 Å), 1 Al at 2.03 Å and 1 Mg at 2.33 Å"}, "shortest_distances_of_other_pairs_Å": {"Al–Al": 3.09, "Mg–Al": 3.58, "Mg–Mg": 3.74}, "lowest_mixture_of_other_formulas": [{"formula": "Al3B28", "space_group": "P1", "share_of_atoms": 0.667, "formation_energy_eV_per_atom": -0.039, "structure_is_by_analogy": true}, {"formula": "Mg2B25", "space_group": "P-4n2", "share_of_atoms": 0.185, "formation_energy_eV_per_atom": -0.1, "structure_is_by_analogy": true}, {"formula": "MgB7", "space_group": "Imma", "share_of_atoms": 0.149, "formation_energy_eV_per_atom": -0.16, "structure_is_from": "the Materials Project"}], "energy_above_that_mixture_meV_per_atom": -44}, "measured": ["Measured on Mg0.5AlB14 (alloy, MgAlB14 type, orthorhombic, Imma): density 2.6 g/cm³."], "notes_on_the_results": {"notes": ["Learned potentials relaxed some other structures of this formula and put them higher, and DFT didn't calculate them, so one may still be lower. The nearest is in space group Cm, and is estimated to lie about 20 meV per atom higher.", "No moments survive from a start with parallel spins.", "The band gap is indirect, from a point near k = (0.47, −0.38, 0.21) to a point near k = (0.35, −0.02, 0.32). The least direct gap lies at a point near k = (0.47, 0.02, −0.6). Here k is in the reciprocal axes of the conventional cell.", "At its size, the gap in r²SCAN is typically 20 to 40% too narrow, by our tests, and can be under half the real one."]}, "run_times": {"relaxation_and_ground_state": ["The learned potential PET-MAD, first guess at the structure, which DFT may not use (62 atoms): 12 s on 4 vCPUs (Intel Xeon).", "r²SCAN single point, 2 runs (62 atoms): 21 s (24 k-points, spin-polarised) and 40 s (100 k-points) on 16 vCPUs (AMD EPYC).", "r²SCAN relaxation (62 atoms, 48 k-points, 6 steps): 34 s on 16 vCPUs (AMD EPYC).", "r²SCAN single point with band energies, 4 runs (62 atoms, 24 k-points): from 21 s (bands at 15 k-points) to 64 s (bands at 117 k-points) on 16 vCPUs (AMD EPYC), summing to 2.7 min.", "Together these used 70 vCPU-minutes."]}}